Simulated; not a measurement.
{"material": "amorphous Sb₄₄Se₅₆", "family": "selector and phase-change alloys", "design": {"base": "Se", "second": "Sb", "second_percent": 44, "third": null, "third_percent": 0, "fourth": null, "fourth_percent": 0}, "nominal_atomic_percent": {"Sb": 44.0, "Se": 56.0}, "method": "One cell of this glass, which learned potentials quenched from the melt and DFT then relaxed. One cell's values scatter about the glass's. The melts were cooled under a load, which was chosen to bring six trial glasses near their measured densities. So fast a quench leaves more disorder than a real glass has, and the composition may really crystallise or unmix. VASP then calculated the cells in r²SCAN+rVV10 at one k-point, without spin. A cell counts as relaxed if no force is over 0.15 eV/Å. A learned potential proposes how the ions follow a strain or a field, and directions in which it slides are pinned. That can leave one cell's modulus a fifth too high. The moduli are Voigt's averages, an upper bound. Neighbours are counted within 0.4 Å of the sum of their covalent radii but not across four-membered rings, and their means are over the atoms. The mean bond length averages each kind of bond's median. The formation energy is from the elements' crystals and molecules, whose runs had their own cutoff and k-meshes, with no correction. The electrons' responses are plain r²SCAN's. The spectrum is of independent electrons on a finer mesh, with the empty bands raised by HSE06's shift. Tauc's line is fitted where α is 100,000 to 400,000 per cm. The index is at 1550 nm, from that spectrum alone. The index leaves out the defects' absorption, below the Tauc gap or under 0.25 eV in r²SCAN. A nearly gapless cell's index can be a fifth from the others'.", "check_against_measurements": {"summary": "Against measurements on chalcogenide films and glasses, this method's mean error, and its root-mean-square error in a change, were: density 3% low and 4% (32 cases, and 1 with no value); Young's modulus 14% low and 20% (32 cases); index 7% high and 11% (18 cases); dielectric constant κ 4% high and 24% (8 cases, and 2 with no value); Tauc gap 22% low and 29% (27 cases). Over amorphous materials of all sorts, they were 1% high and 2% for 50 bond lengths, and 1% high and 13% for 53 coordination numbers. Between like materials the Tauc gap did no better than predicting no change. There were too few cases to judge dielectric constant κ. No formation energy or thermal conductivity was compared.", "properties": {"density": {"bar": "met", "least_change_taken_as_resolved": "10%"}, "Young's modulus": {"bar": "missed, with an error in a change of 20%, against a bar of 13% and 44% for predicting no change", "least_change_taken_as_resolved": "22%"}, "refractive index": {"bar": "missed, with an error in a change of 11%, against a bar of 3.5% and 22% for predicting no change", "least_change_taken_as_resolved": "13%"}, "mean bond length": {"bar": "missed, with an error in a change of 2.7% among films, against a bar of 2% and 22% for predicting no change", "least_change_taken_as_resolved": "4%"}, "mean coordination number": {"bar": "missed, with an error in a change of 13% (15% among films), against a bar of 10% and 69% for predicting no change", "least_change_taken_as_resolved": "17%"}}, "failed": {"Tauc gap, between like materials": "an error in a change of 29%, against a bar of 9% and 24% for predicting no change"}}, "atoms_in_the_cell": {"Sb": 44, "Se": 56}, "density_g_per_cm3": 5.269, "youngs_modulus_gpa": 20.647, "mean_coordination": 2.56, "mean_bond_length_angstrom": 2.658, "formation_energy_ev_per_atom": -0.167, "bulk_modulus_gpa": 15.569, "shear_modulus_gpa": 8.072, "failures": [], "structure_from_the_learned_potential": {"cubic_cell_side_angstrom": 14.37, "positions_angstrom": {"Sb": [[6.753, 9.645, 13.943], [5.799, 5.277, 10.321], [5.801, 2.409, 13.98], [8.646, 9.463, 5.519], [8.859, 3.463, 5.219], [3.163, 1.381, 3.789], [1.256, 5.888, 7.663], [4.605, 12.644, 8.25], [13.545, 1.702, 4.992], [7.506, 13.934, 4.802], [11.285, 14.07, 9.133], [1.748, 2.08, 11.841], [14.369, 12.228, 3.599], [10.338, 6.488, 2.93], [0.483, 2.203, 8.115], [12.737, 4.003, 3.376], [14.11, 2.879, 1.059], [7.728, 0.431, 11.026], [12.552, 10.203, 1.051], [5.295, 5.399, 6.453], [4.924, 1.853, 7.076], [0.162, 9.079, 6.4], [0.887, 12.6, 8.943], [11.06, 1.52, 12.637], [1.839, 5.789, 11.222], [7.832, 5.641, 14.184], [12.339, 10.908, 6.904], [3.893, 13.232, 12.313], [9.094, 6.417, 7.808], [13.132, 9.985, 12.606], [14.35, 13.41, 13.205], [3.888, 4.963, 2.148], [10.365, 2.472, 2.78], [4.565, 9.22, 11.073], [2.643, 7.889, 0.153], [8.825, 11.728, 1.899], [6.35, 8.577, 3.962], [8.901, 12.123, 11.09], [9.737, 0.845, 6.25], [4.818, 12.442, 4.201], [11.847, 7.592, 10.008], [2.064, 8.733, 3.204], [4.459, 9.185, 6.151], [11.869, 6.083, 13.463]], "Se": [[2.251, 11.151, 4.494], [13.55, 4.123, 13.213], [4.036, 6.843, 12.438], [4.938, 7.222, 1.435], [11.252, 0.331, 4.14], [8.598, 7.615, 1.375], [12.481, 6.902, 1.461], [10.431, 8.747, 8.172], [1.389, 3.343, 5.969], [14.346, 7.732, 13.002], [5.845, 2.15, 4.661], [4.25, 10.306, 13.48], [9.356, 11.841, 4.768], [5.566, 11.973, 10.61], [4.255, 13.981, 2.221], [5.602, 7.583, 7.852], [6.736, 0.243, 7.892], [3.142, 0.01, 6.029], [11.271, 13.252, 11.744], [1.502, 5.906, 1.57], [0.559, 11.371, 1.048], [10.666, 5.076, 6.216], [9.67, 1.691, 9.8], [2.596, 10.786, 8.319], [7.614, 12.062, 13.773], [13.202, 11.013, 9.379], [13.967, 12.982, 6.439], [1.704, 11.864, 11.721], [6.998, 5.933, 4.614], [12.376, 2.405, 7.384], [13.983, 0.771, 11.098], [0.709, 0.29, 2.943], [13.337, 6.853, 6.95], [1.917, 0.589, 14.008], [6.952, 4.09, 8.156], [10.796, 9.071, 11.956], [3.51, 4.274, 9.724], [10.092, 5.663, 10.111], [3.658, 0.816, 10.581], [10.066, 4.312, 14.361], [13.941, 8.806, 3.866], [11.21, 12.432, 1.045], [6.887, 3.852, 1.512], [6.959, 3.506, 11.85], [3.578, 3.72, 14.188], [5.739, 10.768, 2.451], [14.309, 4.402, 9.461], [7.101, 8.742, 11.486], [9.485, 12.368, 8.475], [10.71, 8.812, 4.052], [6.246, 11.06, 7.094], [12.399, 0.917, 0.565], [2.833, 7.028, 5.008], [8.128, 14.213, 2.267], [1.627, 7.737, 9.572], [8.69, 0.891, 13.491]]}}, "structure_relaxed_by_dft": {"cubic_cell_side_angstrom": 14.553, "positions_angstrom": {"Sb": [[7.092, 9.749, 13.726], [5.908, 5.53, 10.644], [5.873, 2.559, 14.039], [8.679, 9.273, 5.657], [8.721, 3.679, 5.616], [2.963, 1.025, 3.291], [1.256, 5.886, 7.718], [4.358, 12.913, 8.333], [13.508, 1.497, 5.155], [7.482, 13.826, 4.59], [11.793, 0.017, 9.286], [1.78, 2.365, 12.139], [0.02, 12.051, 3.57], [10.255, 6.354, 2.923], [0.522, 2.198, 8.238], [12.69, 3.912, 3.71], [14.034, 2.843, 1.297], [8.048, 0.419, 11.237], [13.11, 10.095, 0.871], [5.347, 5.545, 6.82], [5.077, 1.896, 6.329], [0.048, 9.093, 6.541], [0.58, 12.799, 8.783], [11.289, 1.503, 12.965], [1.905, 6.042, 11.346], [7.925, 5.75, 14.278], [12.291, 10.821, 6.97], [3.964, 13.676, 12.475], [9.092, 6.616, 8.093], [13.528, 10.139, 12.571], [0.179, 13.681, 13.459], [3.894, 5.147, 1.953], [10.191, 2.537, 3.219], [4.546, 9.743, 11.162], [2.677, 8.216, 0.081], [9.434, 11.458, 2.232], [6.371, 8.619, 4.004], [9.287, 12.319, 11.361], [9.076, 0.642, 6.65], [4.879, 12.349, 4.016], [11.921, 7.683, 10.268], [2.125, 8.787, 3.313], [4.516, 9.404, 6.249], [11.964, 6.098, 13.782]], "Se": [[2.325, 11.163, 4.645], [13.668, 4.15, 13.62], [3.998, 7.264, 12.49], [4.946, 7.405, 1.34], [11.097, 0.417, 4.524], [8.666, 7.667, 1.363], [12.487, 6.835, 1.649], [10.583, 8.958, 8.446], [1.226, 3.333, 6.069], [0.031, 7.859, 13.239], [6.349, 1.738, 4.09], [4.609, 10.617, 13.66], [9.441, 11.651, 4.891], [5.503, 12.42, 10.661], [4.178, 13.732, 1.936], [5.754, 7.842, 7.953], [6.609, 0.63, 7.957], [3.295, 14.539, 5.686], [11.528, 13.419, 12.096], [1.548, 6.123, 1.267], [0.864, 11.319, 1.132], [10.636, 5.167, 6.533], [9.938, 1.774, 10.01], [2.498, 11.043, 8.419], [8.124, 12.156, 13.702], [13.224, 11.111, 9.421], [13.943, 12.971, 6.438], [1.851, 12.214, 11.957], [7.092, 5.692, 4.818], [12.482, 2.212, 7.666], [14.232, 0.873, 11.471], [0.539, 0.12, 2.935], [13.496, 6.811, 6.968], [2.014, 0.824, 14.269], [7.114, 4.43, 8.501], [11.107, 9.243, 12.237], [3.648, 4.526, 9.895], [10.007, 5.91, 10.452], [3.671, 1.131, 10.816], [10.108, 4.37, 0.019], [14.137, 8.946, 3.949], [11.893, 12.278, 1.723], [6.887, 4.017, 1.418], [7.109, 3.583, 11.965], [3.712, 3.996, 14.093], [6.249, 10.738, 2.439], [0.043, 4.384, 9.598], [7.104, 9.141, 11.188], [10.039, 13.129, 7.954], [10.736, 8.576, 4.202], [6.113, 11.456, 7.109], [12.353, 0.889, 0.756], [2.881, 7.111, 5.148], [8.53, 13.923, 2.236], [1.566, 7.854, 9.575], [8.818, 0.982, 13.675]]}}, "run_times": ["melt and quench on a learned NEP in LAMMPS, and an anneal on PET-MAD-S 1.6, 6 runs (100 atoms): 1,279 to 1,336 s each on 4 vCPUs (Intel Xeon).", "r²SCAN+rVV10 relaxation in VASP, 6 runs (100 atoms): 529 to 1,456 s each on 16 vCPUs (AMD EPYC, Intel Xeon).", "r²SCAN response to a field in VASP, 4 runs (100 atoms): 1,819 to 2,669 s each on 16 vCPUs (AMD EPYC, Intel Xeon).", "r²SCAN+rVV10 force constants in VASP, 4 runs (100 atoms): 430 to 772 s each on 16 vCPUs (AMD EPYC, Intel Xeon).", "r²SCAN+rVV10 elastic constants in VASP, 6 runs (100 atoms): 702 to 1,080 s each on 16 vCPUs (AMD EPYC, Intel Xeon).", "HSE06 levels in VASP, 4 runs (100 atoms): 176 to 412 s each on 16 vCPUs (AMD EPYC, Intel Xeon).", "r²SCAN optical spectrum in VASP, 4 runs (100 atoms): 327 to 624 s each on 16 vCPUs (AMD EPYC, Intel Xeon)."]}